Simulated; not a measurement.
{"formula": "SnSe", "space_group": "Fm-3m", "property": "surface energy and work function", "of": {"face": "(1 1 1)", "termination": "half a plane of Sn, with Se at 1.73 Å beneath it as cut"}, "method": {"name": "r²SCAN+rVV10 on a slab", "program": "dft", "known_error": "In our r²SCAN tests, work functions were 0.2 eV too low on average and up to 0.7 (37 faces of 16 crystals), and five elements' mean surface energies within 21% of measurement; compounds' are untested."}, "notes": ["The surface stress is rough: in our test on one face of a metal, it went from 0.8 to 1.9 N/m with the mesh and the thickness.", "The cut leaves half of one plane on each side, and a face that ends in a whole plane can have very different values.", "The cut breaks 19.4 Sn–Se (2.99 Å) bonds per nm², for the two new faces together.", "The slab is bare and stoichiometric. A learned potential (PET-OMat) chose its cut and starting positions, from which r²SCAN+rVV10 relaxed it. A reconstruction may have been missed, and no other thickness was tried.", "The values leave out spin–orbit coupling.", "The remaining notes are on the crystal's structure and ground state.", "A real form can lie above another if it is made at high pressure or temperature. DFT can also misrank two forms, as r²SCAN puts rutile above anatase, and hcp Co above bcc.", "The ground state's two gaps alone don't show whether spin–orbit coupling has inverted the bands."], "caution": "The crystal's structure or ground state is in some doubt; see the notes after the results.", "structure": {"cell": {"a": 5.982}, "sites": [["Sn", "4a", 0, 0, 0], ["Se", "4b", 0.5, 0.5, 0.5]], "relaxed_in": "r²SCAN+rVV10", "starting_structure": "a calculated one from the Materials Project", "slab": {"atoms": 20, "thickness_A": 17.3, "surface_cell": {"a": 4.23, "b": 7.33, "gamma": 90.0}}}, "values": {"surface_energy_J_per_m2": 0.41, "work_function_eV": 3.91, "tensile_surface_stress_averaged_over_directions_N_per_m": 0.3, "outer_atoms_move_out_from_slab_middle_A": {"Sn": -0.28}}, "measured": ["Measured on SnSe (Pnma): work function 3.9 eV."], "ground_state": {"method": "r²SCAN+rVV10", "program": "dft", "energy_above_hull_meV_per_atom": 40, "magnetic_order": "none"}, "notes_on_the_results": {"notes": ["The remaining notes are on the crystal's structure and ground state.", "The crystal lies 40 meV per atom above another structure of this formula, one from the Materials Project in space group Pnma.", "The ground state's bands, in r²SCAN+rVV10, touch or overlap only slightly, and that functional can close a real gap."]}, "run_times": {"this_property": ["The learned potential PET-OMat, first guess at the structure, which DFT may not use (2 atoms): 6 s on 4 vCPUs (AMD EPYC).", "The learned potential PET-OMat, screening and relaxations of candidate slabs, 3 runs (at most 128 atoms): from 22 s (1 face) to 67 s (7 faces) on 16 vCPUs (AMD EPYC), summing to 2.0 min.", "r²SCAN+rVV10 relaxation in a fixed cell, 4 runs (cell with vacuum): from 8 s (10 atoms, 81 k-points, 4 steps) to 61 s (14 atoms, 63 k-points, 12 steps) on 16 vCPUs (AMD EPYC), summing to 2.2 min.", "r²SCAN+rVV10 single point, 5 runs: from 21 s (10 atoms, 169 k-points, cell with vacuum) to 61 s (4 atoms, 1,976 k-points) on 4 vCPUs (AMD EPYC), summing to 3.4 min.", "r²SCAN+rVV10 single point, 3 runs (cell with vacuum): from 30 s (14 atoms, 130 k-points) to 39 s (20 atoms, 104 k-points) on 16 vCPUs (AMD EPYC), summing to 1.8 min.", "r²SCAN+rVV10 single point with band energies, 2 runs (cell with vacuum): 9 s (10 atoms, 169 k-points, bands at 23 k-points) and 55 s (28 atoms, 70 k-points, bands at 22 k-points) on 16 vCPUs (AMD EPYC).", "Together these used 2.1 vCPU-hours.", "These runs were for 4 cuts of its faces together."]}}